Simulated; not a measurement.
{"formula": "Na3GaS3", "space_group": "P2_1/c", "property": "electronic permittivity and Born charges", "method": {"name": "HSE06 perturbation theory, with the ions held, on the structure from r²SCAN", "program": "dft", "known_error": "In our tests of HSE06 on 19 crystals without moments, the electronic permittivity was typically 2% from the measured one, and at worst 35% too low."}, "notes": ["The indices and the reflectance, at normal incidence, hold well below the gap and above the vibrations, and the polarisability is by Clausius and Mossotti's relation. A single permittivity is a mean over directions, and the single index and the reflectance follow from the mean electronic permittivity. The principal indices are listed lowest first, and the birefringence is their spread.", "Tensors have x along a and y in the plane of a and b, and a Born tensor is that of the atom at its site's listed position, with a row for each direction of the field. An element's sites are numbered in the structure's order.", "The structure's stability wasn't tested in HSE06.", "The remaining notes are on the crystal's structure and ground state.", "The gap in r²SCAN is typically 20 to 30% too narrow, by our tests."], "caution": "Some of these results are doubtful; see the notes after them.", "structure": {"cell": {"a": 7.17, "b": 6.903, "c": 14.47, "beta": 118.94}, "sites": [["Na", "4e", 0.0672, 0.0365, 0.29], ["Na", "4e", 0.2722, 0.5044, 0.6104], ["Na", "4e", 0.3076, 0.0043, 0.6012], ["Ga", "4e", 0.332, 0.6416, 0.4168], ["S", "4e", 0.0491, 0.7447, 0.9258], ["S", "4e", 0.3431, 0.7417, 0.2725], ["S", "4e", 0.3538, 0.1969, 0.9302]], "relaxed_in": "r²SCAN", "starting_structure": "a calculated one from the Materials Project"}, "values": {"electronic_permittivity": 3.59, "refractive_index": 1.9, "principal_refractive_indices": [1.877, 1.903, 1.907], "birefringence": 0.029, "reflectance_below_the_gap": 0.096, "electronic_polarisability_Å3_per_formula_unit": 17.3, "electronic_permittivity_tensor": [[3.62, 0, -0.01], [0, 3.52, 0], [-0.01, 0, 3.63]], "born_charges_e": [{"site": "Na1", "mean": 1.12, "tensor": [[0.96, -0.05, 0.22], [-0.03, 1.19, -0.02], [0.22, -0.08, 1.22]]}, {"site": "Na2", "mean": 1.11, "tensor": [[1.25, 0.02, -0.11], [-0.05, 0.94, 0.06], [-0.1, 0.09, 1.14]]}, {"site": "Na3", "mean": 1.21, "tensor": [[1.22, -0.04, -0.08], [-0.04, 1.29, 0.07], [-0.09, -0.06, 1.1]]}, {"site": "Ga", "mean": 2.19, "tensor": [[2.28, -0.35, 0.01], [-0.35, 1.98, -0.52], [0, -0.55, 2.32]]}, {"site": "S1", "mean": -1.87, "tensor": [[-2.44, -0.39, 0.07], [-0.4, -1.61, 0], [-0.05, -0.06, -1.56]]}, {"site": "S2", "mean": -1.89, "tensor": [[-1.78, -0.1, 0.32], [-0.07, -1.61, 0.4], [0.44, 0.36, -2.29]]}, {"site": "S3", "mean": -1.87, "tensor": [[-1.49, -0.04, -0.42], [-0.05, -2.19, -0.02], [-0.41, -0.08, -1.93]]}]}, "ground_state": {"method": "r²SCAN", "program": "dft", "energy_above_hull_meV_per_atom": 0, "magnetic_order": "none"}, "notes_on_the_results": {"notes": ["Those differ slightly, which adds to the error of any difference between the runs, and can by itself fail a check.", "The field's k-mesh was a little too coarse. So HSE06's response is corrected by two thirds of the change that r²SCAN shows from that mesh to a converged one, since HSE06's electronic permittivity changed by about that share in our tests. Uncorrected, the mean electronic permittivity is 3.51."]}, "run_times": {"this_property": ["HSE06 single point (28 atoms, 4 k-points): 17 s on 16 vCPUs (AMD EPYC).", "HSE06 DFPT permittivity and Born charges with their ground state (28 atoms, 4 k-points): 18 min on 16 vCPUs (AMD EPYC).", "r²SCAN DFPT permittivity and Born charges with their ground state (28 atoms, 4 k-points): 65 s on 16 vCPUs (AMD EPYC).", "r²SCAN DFPT permittivity and Born charges with their ground state (28 atoms, 18 k-points, further k-points of its own for the field's response): 34 s on 16 vCPUs (AMD EPYC).", "Together these used 5.2 vCPU-hours."]}}